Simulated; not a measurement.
{"formula": "CaAg3Al5", "space_group": "Cmcm", "property": "orbital make-up of the electronic states", "method": {"name": "r²SCAN, with Löwdin's projections of the states", "program": "our DFT code", "known_error": "In our tests on 61 crystals, our DFT code and VASP agreed within 0.05 eV on a centre and 1 point on a share nine times in ten, but another choice of orbitals often changes a share by 10 to 60% of itself, and typically moves a centre by 0.1 eV, or by 0.3 for an early metal's d and 0.7 for a metal's p."}, "notes": ["Our DFT code projects the states on free atoms' orbitals, made orthogonal by Löwdin's method, and our own script averages over energy, so counts and shares are approximate.", "A shell's centre is the mean energy of the middle 80% of its filled states, over all its element's atoms, and its marks are the means around their 10% and 90% points. Its count includes its share of the bonds, so a formally empty shell has one too.", "Energies are from the Fermi level, and states are counted down to −12 eV, or −17 for Al 3p. A shell may have gaps between its marks, so its centre is a mean and needn't be a level. Weight in a distant band can pull a mark far out, and the centre too.", "Densities of states are of both spins, and are converged to about 5%, except beside narrow peaks and in dips. Those at the Fermi level are averaged over about 0.1 eV, so beside a steep edge they take in its tail.", "The rest of the states lies in shells that aren't named, such as most elements' outer s, or in no orbital, as between the atoms. Most metals' empty p shells aren't projected on, so their neighbours' counts and shares take in part of that weight.", "The empty d shell of Ca is projected on for the shares, and not for the counts.", "The d shell of Ca is wide enough to take in part of the neighbours' states, so its weight at the Fermi level can be too high."], "structure": {"cell": {"a": 4.027, "b": 13.291, "c": 13.16}, "sites": [["Ca", "4c", 0, 0.1435, 0.25], ["Ag", "4c", 0, 0.8507, 0.25], ["Ag", "8f", 0, 0.3853, 0.5577], ["Al", "4a", 0, 0, 0], ["Al", "8f", 0, 0.1945, 0.5595], ["Al", "8f", 0, 0.4375, 0.1479]], "relaxed_in": "r²SCAN", "starting_structure": "a calculated one from the Alexandria database"}, "values": {"filled_shells": {"Ag 4d": {"electrons_per_atom": 9.7, "centre_eV": -5.98, "lower_mark_eV": -6.8, "upper_mark_eV": -4.9}, "Al 3p": {"electrons_per_atom": 2.5, "centre_eV": -3.49, "lower_mark_eV": -7.6, "upper_mark_eV": -0.6}}, "states_at_the_fermi_level_per_eV_per_atom": 0.25, "mean_states_per_eV_per_atom_in_ranges_from_the_fermi_level": {"−1.5 to 0 eV": 0.35, "−0.3 to 0 eV": 0.32, "0 to 0.3 eV": 0.22, "0 to 1.5 eV": 0.27}, "shares_at_the_fermi_level_percent": {"Al 3p": 56, "Ca 3d": 12, "Ag 4d": 6, "the rest": 27}, "states_at_the_fermi_level_per_eV_per_atom_of_its_element": {"Ca 3d": 0.27, "Ag 4d": 0.043, "Al 3p": 0.26}}, "ground_state": {"method": "r²SCAN", "program": "our DFT code", "energy_above_hull_meV_per_atom": 78, "magnetic_order": "none"}, "notes_on_the_results": {"notes": ["Within 1.5 eV of the Fermi level the density of states, per eV and atom and averaged over about 0.1 eV, is highest (0.41) at the upper end of that range. Within 1.5 eV of the Fermi level it is lowest (0.19) at +0.35 eV."]}, "run_times": {"this_property": ["Our DFT code, r²SCAN single point with density of states, 2 runs (18 atoms, 243 k-points, 1,445-point k-mesh for the density of states): 75 s to 1.7 min each on 16 vCPUs (Intel Xeon).", "Of these, the runs added for the analysis of the shells (methods run: r²SCAN) used 20 vCPU-minutes.", "Of these, the runs added for the analysis of the Fermi level (methods run: r²SCAN) used 28 vCPU-minutes.", "A calculation may also rest on runs that weren't added for it."]}}